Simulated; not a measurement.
{"formula": "Ge3O4", "space_group": "P4_2/mbc", "property": "relaxed structure and formation energy", "method": {"name": "r²SCAN", "program": "dft", "known_error": "On oxides and halides in our tests, it missed measured formation enthalpies by 0.07 eV per atom and volumes by 1% on average. Its competing phases and elements may have used any of our builds. Put on one zero, their energies agreed within 0.13 meV per atom in nine of ten, but about one magnetic run in fifty ended in another state."}, "notes": ["A learned potential took the relaxation's first steps, and DFT finished it. No distortion of lower symmetry was looked for, except any that an order of spins or orbitals brings, so the crystal may be unstable against one.", "The hull is built from a list of measured and predicted phases of these elements, in the same method. Most of those were relaxed by a learned potential and then loosely by DFT, which in a few left the potential's cell as it was.", "A label such as Ge1 counts that element's sites, in the structure's order.", "The formation energy is relative to diamond Ge and O₂ molecules.", "The gap in r²SCAN is typically 20 to 30% too narrow, by our tests."], "caution": "Some of these results are doubtful; see the notes after them.", "structure": {"cell": {"a": 8.042, "c": 5.641}, "sites": [["Ge", "4d", 0, 0.5, 0.25], ["Ge", "8h", 0.148, 0.1674, 0], ["O", "8g", 0.3317, 0.8317, 0.25], ["O", "8h", 0.1023, 0.6203, 0]], "relaxed_in": "r²SCAN", "before_relaxation": {"source": "a guess, made by putting other elements into another crystal's structure, and relaxing or resizing it with learned potentials", "space_group": "Pbam", "cell": {"a": 7.776, "b": 8.337, "c": 5.63}, "sites": [["Ge", "4e", 0, 0, 0.2492], ["Ge", "4g", 0.1596, 0.3424, 0], ["Ge", "4h", 0.1381, 0.674, 0.5], ["O", "4g", 0.1257, 0.0988, 0], ["O", "4h", 0.1091, 0.1128, 0.5], ["O", "8i", 0.1697, 0.8325, 0.2503]]}}, "values": {"formation_energy_eV_per_atom": -1.458, "energy_above_hull_meV_per_atom": 100, "cohesive_energy_eV_per_atom": 4.74, "band_gap_eV": 2.52, "gap_is_direct": false, "least_direct_gap_eV": 2.56, "density_g_per_cm3": 5.13, "volume_Å3_per_atom": 13.03, "magnetic_order": "none", "dimensions_of_bonding": 3, "is_polar": false, "nearest_neighbours_Å": {"Ge–O": 1.9}, "neighbours": {"Ge1": "6 O (4 at 1.90 and 2 at 1.91 Å) [GeO₆ octahedron, angles 84 to 96°]", "Ge2": "4 O (2 at 1.94, 1 at 2.04 and 1 at 2.64 Å) [GeO₃ trigonal pyramid]", "O1": "3 Ge (1 at 1.91 and 2 at 1.94 Å)", "O2": "4 Ge (2 at 1.90, 1 at 2.04 and 1 at 2.64 Å)"}, "shortest_distances_of_other_pairs_Å": {"Ge–Ge": 2.82}, "lowest_mixture_of_other_formulas": [{"formula": "GeO2", "space_group": "P4_2/mnm", "share_of_atoms": 0.857, "formation_energy_eV_per_atom": -1.818, "structure_is_from": "the Materials Project"}, {"formula": "Ge", "share_of_atoms": 0.143}], "energy_above_that_mixture_meV_per_atom": 100}, "notes_on_the_results": {"notes": ["The crystal's relaxation began in space group Pbam with 28 atoms in the primitive cell, and ended within 0.03 Å of the higher symmetry of space group P4_2/mbc.", "Through its 6 O, Ge1 shares edges with 6 Ge, and corners with 4 Ge (Ge–O–Ge 121°). Through its 4 O, Ge2 shares edges with 2 Ge, and corners with 6 Ge (Ge–O–Ge 121 to 130°).", "Learned potentials relaxed some other structures of this formula and put them higher, and DFT didn't calculate them, so one may still be lower.", "The relaxed crystal is itself among the listed phases, one built by analogy with a form of Pb₃O₄.", "No moments survive from a start with parallel spins.", "The band gap is indirect, from M to Γ. The least direct gap lies at Γ."]}, "run_times": {"relaxation_and_ground_state": ["The learned potential PET-MAD, first guess at the structure, which DFT may not use (28 atoms): 14 s on 4 vCPUs (AMD EPYC).", "r²SCAN single point (28 atoms, 24 k-points, spin-polarised): 21 s on 4 vCPUs (AMD EPYC).", "r²SCAN single point (28 atoms, 175 k-points): 11 s on 16 vCPUs (AMD EPYC).", "r²SCAN relaxation (28 atoms, 24 k-points, 7 steps): 11 s on 16 vCPUs (AMD EPYC).", "r²SCAN single point with band energies (28 atoms, 24 k-points, bands at 39 k-points): 11 s on 16 vCPUs (AMD EPYC).", "r²SCAN single point with band energies (28 atoms, 24 k-points, bands at 6 k-points): 13 s on 4 vCPUs (AMD EPYC).", "Together these used 12 vCPU-minutes."]}}